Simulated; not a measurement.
{"formula": "CsZn4P3", "space_group": "P4/mmm", "property": "electric field gradients and quadrupole couplings", "method": {"name": "r²SCAN", "program": "dft", "known_error": "In our tests on 74 crystals, 83 quadrupole couplings of various elements lay typically 10% from the measured ones, and within 25% four times in five, though small ones can be far off."}, "notes": ["The gradients are for atoms at rest. Vzz is the tensor's principal value of largest size. A coupling is the size of eQVzz/h, for the isotope's tabulated quadrupole moment Q (Stone, IAEA, INDC(NDS)-0833, 2021). A site's number counts its element's sites in the structure's order."], "caution": "The crystal's structure or ground state is in some doubt; see the notes after the results.", "structure": {"cell": {"a": 4.056, "c": 10.421}, "sites": [["Cs", "1a", 0, 0, 0], ["Zn", "4i", 0, 0.5, 0.3491], ["P", "1b", 0, 0, 0.5], ["P", "2h", 0.5, 0.5, 0.227]], "relaxed_in": "r²SCAN", "starting_structure": "a measured one from the Crystallography Open Database"}, "values": {"sites": {"Cs": {"Vzz_1e21_V_per_m2": -4.81, "asymmetry": 0.0, "isotope": "133Cs", "quadrupole_coupling_size_MHz": 0.399, "highest_NQR_line_MHz": 0.085}, "Zn": {"Vzz_1e21_V_per_m2": -5.7, "asymmetry": 0.51, "Vzz_axis": "at right angles to c", "isotope": "67Zn", "quadrupole_coupling_size_MHz": 16.8, "highest_NQR_line_MHz": 4.82}, "P1": {"Vzz_1e21_V_per_m2": -0.059, "asymmetry": 0.0}, "P2": {"Vzz_1e21_V_per_m2": -1.61, "asymmetry": 0.0}}}, "ground_state": {"method": "r²SCAN", "program": "dft", "energy_above_hull_meV_per_atom": 0, "magnetic_order": "none"}, "notes_on_the_results": {"notes": ["The remaining notes are on the crystal's structure and ground state.", "Learned potentials relaxed some other structures of this formula and put them higher, and DFT didn't calculate them, so one may still be lower.", "In r²SCAN, a gap as narrow as this crystal's is often half the real one, or less."]}, "run_times": {"this_property": ["r²SCAN single point with electric field gradients (8 atoms, 256 k-points): 5 s on 4 vCPUs (AMD EPYC)."]}}